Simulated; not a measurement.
{"property": "how strain changes a point defect's energies", "host": "fcc Rh", "formula": "Rh", "defect": "Zr on a site of Rh", "symbol": "Zr_Rh", "method": "Plane-wave PAW DFT, in a supercell of 108 sites with 6×6×6 k-points, Methfessel–Paxton smearing of 0.2 eV and the defect's own symmetry, at 0 K and without vibrations, dispersion or spin–orbit coupling. It started on that site and was rattled and relaxed, and no other site was searched. PBEsol relaxed the atoms to 0.005 eV/Å without strain, and to 0.01 at each strain of the series. r²SCAN and RPBE each moved the atoms again, without strain. Each method has its own lattice and elastic constants, and its cutoff's middle is 390 eV in PBEsol, 450 eV in r²SCAN and 390 eV in RPBE. Each relaxed cell was searched for lower electronic states of that symmetry. A strained one starts from the unstrained structure and magnetic order, so another form may come lower under strain. Dipoles come from the stress less the perfect supercell's, averaged over the defect's own symmetry.", "known_error": "On about 4×4×4 k-points the main method (PBEsol, or RPBE in Fe, Co and Ni) missed 63 measured volumes of solutes and vacancies in elemental metals by just over 25% of their mean size on average, with every clear sign right, which narrowly fails a mark that was set beforehand. It was worst in iron and for both vacancies that were checked, whose contractions came out about twice the measured ones. No compound was checked. The series' departures from straight lines depend on the k-mesh, and are unsure.", "definitions": "Strain and stress are positive in tension. The conventional cell's a lies along x and its b in the plane of x and y, and tensors are listed as xx, yy, zz, yz, xz and xy. The elastic dipole is minus the formation energy's slope in the strain, with the atoms' chemical potentials fixed. The relaxation volume is that energy's slope in the pressure, where 1 Å³ is 6.24 meV/GPa. It's the crystal's change of volume at a fixed number of sites. An atom's listed neighbours are only its nearest, and may leave out bonds that are over about a tenth longer. Under biaxial strain the crystal is a film on the named plane with a free face, and under uniaxial stress a bar along the named direction with free sides, both by linear elasticity.", "notes": [], "host_crystal": {"space_group": "Fm-3m", "a_b_c_Å": {"PBEsol": [3.78, 3.78, 3.78], "r²SCAN": [3.8, 3.8, 3.8], "RPBE": [3.853, 3.853, 3.853]}, "volume_per_atom_Å3": {"PBEsol": 13.5, "r²SCAN": 13.72, "RPBE": 14.3}, "bulk_modulus_GPa": {"PBEsol": 296, "r²SCAN": 282, "RPBE": 239}, "elastic_constants_in_PBEsol_GPa": {"C11": 473, "C12": 208, "C44": 214}}, "structure_in_PBEsol": {"point_group_within_0.04_Å": "m-3m", "in_words": "One Zr has 12 Rh at 2.71 Å, and lies on a site of Rh, which in the perfect crystal has 12 neighbours at a mean 2.67 Å.", "nearest_atoms_Å": ["Zr 0.00 0.00 0.00", "Rh 1.91 1.91 0.00", "Rh 1.91 0.00 1.91", "Rh 1.91 0.00 -1.91", "Rh -1.91 1.91 0.00", "Rh -1.91 -1.91 0.00", "Rh 0.00 -1.91 -1.91", "Rh -1.91 0.00 1.91", "Rh 0.00 1.91 1.91", "Rh 0.00 -1.91 1.91", "Rh 1.91 -1.91 0.00", "Rh -1.91 0.00 -1.91", "Rh 0.00 1.91 -1.91"]}, "Bader_charges_and_volumes_in_PBEsol": "Zr +1.58 e and 11.2 Å³", "elastic_dipole_eV": {"PBEsol": [11.0, 11.0, 11.0, 0.0, 0.0, 0.0], "r²SCAN": [11.1, 11.1, 11.1, 0.0, 0.0, 0.0], "RPBE": [9.6, 9.6, 9.6, 0.0, 0.0, 0.0]}, "relaxation_volume_Å3": {"PBEsol": 5.9, "r²SCAN": 6.3, "RPBE": 6.4}, "slopes_of_the_formation_energy": {"meV_per_%_of_biaxial_strain": {"(1 1 1)": {"PBEsol": -162, "r²SCAN": -162, "RPBE": -143}}, "meV_per_%_of_strain_under_uniaxial_stress": {"[1 0 0]": {"PBEsol": -43, "r²SCAN": -43, "RPBE": -39}}}, "agreement_of_the_methods": "Each of the defect's volumes and slopes has 3 methods. Of the 3 that aren't close to zero, they agree on every sign, and their range is a median 10% of the largest size.", "series_in_PBEsol": {"hydrostatic_pressure": {"volume_change_%": [-1.5, 0.0, 1.5], "pressure_GPa": [4.63, 0.0, -4.26], "defect": {"change_in_formation_energy_meV": [167, 0, -162], "mean_distance_from_Zr_to_its_12_nearest_Rh_Å": [2.691, 2.706, 2.719]}}, "biaxial_strain_on_(1 1 1)": {"strain_%": [-2.0, -1.0, 0.0, 1.0, 2.0], "stress_GPa": [-14.8, -6.96, 0.0, 6.14, 11.53], "volume_change_per_unit_strain": 1.47, "defect": {"change_in_formation_energy_meV": [332, 164, 0, -159, -315], "mean_distance_from_Zr_to_its_12_nearest_Rh_Å": [2.678, 2.691, 2.706, 2.72, 2.735]}}, "uniaxial_stress_along_[1 0 0]": {"strain_%": [-1.0, 0.0, 1.0], "stress_GPa": [-3.49, 0.0, 3.43], "volume_change_per_unit_strain": 0.39, "defect": {"change_in_formation_energy_meV": [41, 0, -44], "mean_distance_from_Zr_to_its_12_nearest_Rh_Å": [2.702, 2.706, 2.71]}}}, "run_times": ["PBEsol relaxation, in the DFT code (108 atoms): 56 s on 32 vCPUs (AMD EPYC).", "PBEsol relaxation and search for lower states of the perfect supercell, in the DFT code (108 atoms): 90 s on 32 vCPUs (AMD EPYC).", "PBEsol relaxation and search for lower states, in the DFT code (108 atoms): 259 s on 32 vCPUs (AMD EPYC).", "PBEsol relaxations and searches for lower states under strain of the perfect supercell, in the DFT code, 3 runs (108 atoms): 235 to 547 s each on 32 vCPUs (AMD EPYC).", "PBEsol relaxations and searches for lower states under strain, in the DFT code, 3 runs (108 atoms): 457 to 1,414 s each on 32 vCPUs (AMD EPYC).", "r²SCAN relaxation and search for lower states of the perfect supercell, in the DFT code (108 atoms): 166 s on 32 vCPUs (AMD EPYC).", "r²SCAN relaxation and search for lower states, in the DFT code (108 atoms): 473 s on 32 vCPUs (AMD EPYC).", "RPBE relaxation and search for lower states of the perfect supercell, in the DFT code (108 atoms): 82 s on 32 vCPUs (AMD EPYC).", "RPBE relaxation and search for lower states, in the DFT code (108 atoms): 328 s on 32 vCPUs (AMD EPYC)."]}